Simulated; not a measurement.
{"formula": "ZrO2", "space_group": "P4_2/nmc", "property": "core-level binding energy in X-ray photoemission", "of": {"line": "O 1s"}, "method": {"name": "HSE06 without the valence electrons' spin–orbit coupling, with a core electron taken out of one atom in a supercell of 48 atoms, and the valence electrons relaxed (ΔSCF)", "program": "dft", "known_error": "In our tests without moments, this calculation in HSE06 missed 25 measured lines of B to Ti by 0.45 eV on average, mostly on the low side."}, "notes": ["The hole leaves the supercell charged. The DFT code adds 0.50 eV for its periodic images, with the electrons' permittivity of 4.7 to 5.3 that it gives in r²SCAN.", "Counted from the valence band's top, an energy tells as much of that top as of the atom's charge, and a spectrum that is counted from the Fermi level would lie higher.", "The energies are the calculation's own, with no measured line to set their scale. In the supercell, the DFT code's search for a lower state of the electrons was off. Satellites, vibrations and surfaces are left out.", "The remaining notes are on the crystal's structure and ground state.", "The gap in r²SCAN is typically 20 to 30% too narrow, by our tests."], "structure": {"origin_choice": 2, "cell": {"a": 3.601, "c": 5.228}, "sites": [["Zr", "2a", 0.75, 0.25, 0.75], ["O", "4d", 0.25, 0.25, 0.0532]], "relaxed_in": "r²SCAN", "starting_structure": "a calculated one from the Materials Project"}, "values": {"binding_energy_from_the_valence_band_top_eV": 526.21, "counted_from": "the valence band's top"}, "ground_state": {"method": "r²SCAN", "program": "dft", "energy_above_hull_meV_per_atom": 27, "magnetic_order": "none"}, "notes_on_the_results": {"notes": ["The same calculation in plain r²SCAN gives 527.59 eV. Part of that difference is the core's own, and alike in all of the element's crystals.", "The remaining notes are on the crystal's structure and ground state.", "The crystal lies 27 meV per atom above another structure of this formula, a measured one (COD 2300296) in space group P2_1/c."]}, "run_times": {"this_property": ["HSE06 single point (6 atoms, 64 k-points): 5 s on 16 vCPUs (AMD EPYC).", "r²SCAN DFPT permittivity and Born charges with their ground state (6 atoms, 150 k-points, further k-points of its own for the field's response): 7 s on 4 vCPUs (AMD EPYC).", "pydefect, image-charge correction: 2 s on 4 vCPUs (AMD EPYC).", "HSE06 ΔSCF core-level binding energy from a ground state and a spin-polarised core-hole run (48 atoms, 2×2×2 k-mesh): 9.8 min on 16 vCPUs (Intel Xeon).", "r²SCAN single point (6 atoms, 64 k-points): 5 s on 4 vCPUs (AMD EPYC).", "r²SCAN ΔSCF core-level binding energy from a ground state and a spin-polarised core-hole run (48 atoms, 2×2×2 k-mesh): 20 s on 16 vCPUs (AMD EPYC).", "Together these used 2.7 vCPU-hours."]}}